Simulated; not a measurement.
{"formula": "As2TeSe2", "space_group": "C2/m", "property": "point defect", "of": {"defect": "Se vacancy", "site": ["Se", "4i", 0.1373, 0, 0.9653]}, "method": {"name": "r²SCAN+rVV10 supercell at one k-point, searched from several starting structures in PBEsol, corrected for its size, and set against HSE06's band edges, with the energies from a larger supercell of 100 atoms at four k-points", "program": "VASP 6.6.1, with our DFT code for the band edges and the permittivity, and pydefect 0.10.1 for the correction", "known_error": "Seven anion vacancies' levels were 0.6 eV from measured ones on average; formation energies were 0.5 eV off for Schottky and Frenkel pairs, nearly all in halides, and a like calculation of neutral oxygen vacancies was 0.8 eV off; those tests had no larger supercell."}, "notes": ["The remaining notes are on the crystal's structure and ground state.", "Without spin–orbit coupling, a narrow gap in r²SCAN+rVV10 of a compound of Sb, Te, Hg or Tl can be too wide as well as too narrow."], "caution": "Some of these results are doubtful; see the notes after them.", "structure": {"cell": {"a": 14.327, "b": 3.842, "c": 9.507, "beta": 94.86}, "sites": [["As", "4i", 0.1178, 0, 0.4333], ["As", "4i", 0.2952, 0, 0.8632], ["Te", "4i", 0.4738, 0, 0.7213], ["Se", "4i", 0.1373, 0, 0.9653], ["Se", "4i", 0.2662, 0, 0.3298]], "relaxed_in": "r²SCAN+rVV10", "starting_structure": "a calculated one, made by putting other elements into a structure from the Materials Project or the Crystallography Open Database and relaxing it with the learned potential PET-OMat"}, "values": {"host_band_gap_eV": 1.0, "stable_charges": [2, 0], "further_charges_may_be_stable": true, "transition_levels": [{"charges": "+2/0", "above_valence_band_eV": 0.45, "below_conduction_band_eV": 0.55}], "formation_energy_with_fermi_level_at_valence_band_top_eV": {"+2": 0.28, "+1": 0.85, "0": 1.18}, "formation_energy_with_fermi_level_in_mid_gap_eV": 1.18, "growth_for_these_energies": {"favours_the_defect": "most", "chemical_potentials_from_elements_at_0_K_eV": {"Se": -0.23}, "in_equilibrium_with": ["elemental As", "solid As₂Se₃ from the Materials Project"]}, "opposite_growth": {"chemical_potentials_from_elements_at_0_K_eV": {"Se": -0.22}, "in_equilibrium_with": ["elemental Te", "solid As₂Se₃ from the Materials Project", "solid As₂Te₃ from the Materials Project"], "adds_to_formation_energy_eV": 0.01}}, "ground_state": {"method": "r²SCAN+rVV10", "program": "our DFT code", "energy_above_hull_meV_per_atom": 2, "magnetic_order": "none"}, "notes_on_the_results": {"notes": ["Charges from +2 to 0 were calculated, in a supercell of 50 atoms whose images lie 9.5 Å apart. There, at one mean-value k-point, away from Γ, VASP relaxed eight defect structures with PBEsol, and then, with r²SCAN+rVV10, the best at each charge that the defect held. A relaxation stops, often at its first step in the second functional, once it is predicted to gain under 4 meV more in the first or 8 meV in the second, and that gain is counted. One that runs out of steps may have up to 50 meV left. The size correction (after Kumagai and Oba) uses a static permittivity of 16 to 173 by axis. Of two sites it is on the one that is lowest at a charge of +2, by 0.30 eV in PBEsol. Its other charges were started only there, and on another site its levels may differ.", "Aligned by the mean electrostatic potential, HSE06's valence-band top lies 0.13 eV below r²SCAN+rVV10's, and its conduction-band bottom 0.15 eV above r²SCAN+rVV10's, whose gap is 0.71 eV with the supercell's settings. These values leave out spin–orbit coupling, which narrows the ground state's gap by 0.06 eV. Unless it is said below, a deep level stays put while those edges move, so its depth changes by that edge's shift.", "With r²SCAN+rVV10, VASP also relaxed the states that the first supercell counted, and that come within 1 eV of being stable, in a larger supercell, of 100 atoms whose images lie 14.3 Å apart, and corrected them likewise. That changed their energies by +0.24 eV at +2, +0.17 eV at +1 and +0.14 eV at 0. Those relaxations had one k-point, and the energies are from a last single point on a shifted 2×2×2 mesh, which is four k-points. In the first supercell the perfect crystal's atoms relaxed by 0.18 Å (root mean square) from the structure that gives its band edges, and in the larger by only 0.01 Å. So the first move is taken to be an artefact of that cell's one k-point, and those changes include undoing it. The search for the defect's site and structures, and for the charges that it holds, was made in the first cell, so a lower site or state may have been missed, and the bond lengths that are given here are rough. The results include those changes, while the structures and the energy of any state that wasn't run there are the first cell's. Counting from the valence-band top, the first cell alone gave (+2/0) at 0.51 eV. A still larger cell might move the formation energy by up to as much again, either way.", "The level (+2/0) takes more than one electron at once (negative U), and there the charge +1 lies 0.12 eV higher.", "At a charge of +2, its 3 nearest As (at first 2.54 to 2.65 Å away) move by up to 0.2 Å outwards. At a charge of 0, its 3 nearest As (at first 2.54 to 2.65 Å away) move by up to 0.2 Å outwards and 0.4 Å inwards.", "These energies put the crystal 2 meV per atom above its competing phases of other formulas, which is within the functional's error, so it is taken as level with them, which narrows the chemical potentials' range or fixes them.", "No figures are given for its capture of a hole at a charge of +1, since the atoms' relaxation between the two charges was calculated only in the first supercell, whose k-point can distort them falsely.", "No run was made at a negative charge, since the search stops where PBEsol shows no level of the defect's own for more electrons, so such a state isn't ruled out."]}, "run_times": {"this_property": ["Our DFT code, r²SCAN single point, 2 runs (10 atoms): 8 s (40 k-points) and 13 s (144 k-points) on 4 vCPUs (AMD EPYC).", "Our DFT code, r²SCAN single point with band energies (10 atoms, 108 k-points, bands at 158 k-points): 12 s on 16 vCPUs (AMD EPYC).", "Our DFT code, r²SCAN single point with band energies, 4 runs (10 atoms): from 11 s (108 k-points, bands at 11 k-points) to 17 s (80 k-points, bands at 4 k-points) on 4 vCPUs (AMD EPYC), summing to 56 s.", "Our DFT code, HSE06 single point with band energies (10 atoms, 60 k-points, bands at 8 k-points): 3.5 min on 16 vCPUs (AMD EPYC).", "Our DFT code, r²SCAN DFPT Γ-point phonons, permittivity and Born charges with their ground state (10 atoms, 108 k-points, further k-points of its own for the field's response): 2.0 min on 16 vCPUs (AMD EPYC).", "Our DFT code, r²SCAN DFPT Γ-point phonons with their ground state (10 atoms, 432 k-points): 2.4 min on 16 vCPUs (AMD EPYC).", "pydefect, finite-size charge corrections, 11 runs: 2 to 4 s each on 4 vCPUs, summing to 30 s.", "Its runs, timed or not, include those on the perfect crystal, and any on an element, but not those behind its hull of competing phases."]}}